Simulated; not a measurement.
{"material": "amorphous SiO₂/largely crystalline HfO₂ with an oxide layer of 75% Pr and 25% Gd", "family": "dipole layers between amorphous silica and largely crystalline hafnia", "design": {"dopant": "Pr", "codopant": "Gd", "share": 25}, "added_cations_1e14_per_cm2": {"Gd": 1.81, "Pr": 5.44}, "method": "Learned potentials made this structure. NEP89 quenched the two films, and PET-MAD relaxed them, and then, with every mass set to 25 u, melted the middle of the stack at 5000 K, held it at 3200 K for 4.5 ps, cooled it to 1400 K in 9 ps and then to 100 K, and relaxed it. r²SCAN in VASP at 420 eV (PAW, Γ point, dipole correction) then relaxed it for up to 12 steps, towards 0.12 eV/Å. Atoms tagged 0 stayed where the potentials put them, and those tagged 2 moved as one body. A threshold shift is the vacuum step of a blank, which is the same stack with a layer of HfO₂, less this stack's. The learned potential is poor for open 4f shells, so it melted Y in place of Gd, and only the DFT relaxation tells the two apart. There Gd is trivalent, with its 4f electrons held in the core, so their levels are left out of the gap. The learned potential is poor for open 4f shells, so it melted La in place of Pr, and only the DFT relaxation tells the two apart. There Pr is trivalent, with its 4f electrons held in the core, so their levels are left out of the gap. Our DFT code has no PAW file of Eu, Gd or Yb with 4f in the core, so VASP calculated these cells. The undoped ones are our DFT code's.", "check_against_measurements": "This method missed its check: for six elements, differences between mean shifts were 0.32 V off, where 0.25 was allowed and predicting no change gives 0.44. That supports a large change's direction, and not its size. The other quantities are unchecked. Measured with Gd alone, in other stacks: about −0.35 V from a cap of unknown dose, though +0.11 V without the gate's silicon overlayer (Caraveo-Frescas et al., Applied Physics Letters, 2012). No measured shift was compared for Pr.", "limits": "There is no silicon channel, gate metal or fixed charge, and the layer was put at the interface by hand. The potentials have no explicit long-range electrostatics. PET-MAD's energies favour large dipoles more than r²SCAN's do, so it probably exaggerates differences between layers. The slab's free faces can set its gap. The melt's height is fixed by an assumed volume for each oxide, which the added thickness mostly repeats.", "note": "This is one small glass. Its step scatters from glass to glass by 0.6 to 1.2 V, depending on the layer, so only the mean of many is a prediction. A state's shares are of its weight inside VASP's PAW spheres, and another division would give other shares.", "caution": "Some of these results are doubtful; see the notes after them.", "zero_of_the_shifts": "The blank only adds HfO₂ to HfO₂, which should shift nothing, yet its vacuum step lies 0.26 ± 0.05 V from that of the stack with no layer, for an unknown cause. So the zero of these shifts is unsure by about that much, and those from the blank were mostly more negative than the measured ones.", "threshold_shift_of_all_cells_V": {"mean": -0.551, "standard_error": 0.065, "cells": 128, "mean_from_the_stack_with_no_layer": -0.287}, "r2SCAN": {"vacuum_step_hafnia_less_silica_eV": -0.855, "slab_gap_eV": 4.258, "highest_filled_state_shares": {"O": 0.91, "Si": 0.0, "Hf": 0.08, "Pr": 0.0, "Gd": 0.01}, "lowest_empty_state_shares": {"O": 0.23, "Si": 0.03, "Hf": 0.57, "Pr": 0.15, "Gd": 0.02}, "threshold_shift_V": -0.922, "largest_force_left_eV_per_angstrom": 0.086, "dopants": {"Gd": {"effective_coordination_number": 5.29, "oxygen_bond_angstrom": 2.27, "share_of_its_oxygens_on_Si": 0.67, "share_of_its_oxygens_on_Hf": 0.33}, "Pr": {"effective_coordination_number": 5.93, "oxygen_bond_angstrom": 2.439, "share_of_its_oxygens_on_Si": 0.52, "share_of_its_oxygens_on_Hf": 0.59}}, "Si_O_Si_bridges": 40, "oxygens_on_one_Si": 16, "O_O_bonds": 0}, "structure_from_the_learned_potentials": {"cell_angstrom": [10.5, 10.5, 30.0], "elements": "O O Si O Si Si Si O O O O Si O O O O O O O Si O Si O Si O Si Si O O Si O Si O O O O O Si O O Si O Si Si O O Si O O O O Si Si O O O Si O Si O O O O O O O O Si O Si Si O O O O O Hf O O Hf Hf Hf O O Hf O O O O O Hf O O Hf Hf Hf Hf O O O O O Hf O Hf O O O Hf O O O O O O O Hf Hf Hf Hf Hf O Hf Hf O O O O O O Hf O O Hf O O O Hf O O Hf O O O O O Pr O O Gd O O O O O Pr Gd O Pr Pr Pr Pr O O", "tags": "10101110010010010110101010010010010000111011101000000100111001110110001011212111111121122221121212111121122121122222111111212111111121111221111111111111111111111111", "positions_angstrom": [[3.499, 1.262, 10.164], [4.858, 1.587, 7.804], [5.045, 6.969, 9.644], [4.294, 5.002, 6.882], [0.06, 2.271, 11.842], [2.953, 1.134, 11.681], [0.884, 3.371, 16.603], [9.667, 4.363, 6.287], [8.791, 8.791, 8.43], [1.68, 2.121, 11.877], [9.619, 6.216, 7.95], [8.195, 3.984, 6.907], [4.263, 6.011, 10.686], [8.882, 0.385, 5.335], [7.023, 5.058, 6.551], [10.198, 2.71, 10.313], [2.601, 3.229, 6.071], [2.428, 10.056, 11.881], [7.721, 2.74, 10.88], [2.325, 1.642, 6.171], [0.642, 3.05, 18.134], [7.65, 1.052, 6.181], [2.794, 7.412, 12.268], [9.894, 7.629, 8.686], [6.609, 2.15, 13.282], [5.708, 5.776, 7.139], [1.197, 8.036, 6.41], [2.93, 9.11, 14.276], [0.794, 8.129, 8.008], [0.125, 5.529, 6.856], [5.757, 8.28, 10.307], [8.999, 10.402, 8.436], [2.305, 1.253, 7.775], [5.212, 4.919, 14.909], [0.942, 1.291, 5.429], [7.701, 0.554, 7.733], [5.988, 5.991, 8.727], [3.509, 1.893, 8.681], [5.248, 3.173, 11.495], [8.764, 6.975, 15.017], [2.985, 5.92, 11.644], [0.524, 9.231, 5.558], [6.087, 9.393, 11.488], [3.241, 8.89, 12.734], [1.442, 5.579, 11.099], [8.339, 3.732, 8.504], [10.064, 7.309, 14.131], [3.242, 3.494, 8.691], [4.696, 9.592, 7.247], [5.389, 7.23, 6.477], [7.774, 2.646, 6.128], [4.857, 0.524, 6.546], [4.173, 8.086, 7.155], [9.235, 5.041, 10.591], [3.883, 7.493, 8.649], [3.593, 0.827, 5.562], [8.83, 3.546, 10.032], [10.147, 3.459, 12.87], [10.352, 6.027, 11.185], [1.544, 5.079, 7.516], [6.196, 0.616, 5.648], [6.164, 0.513, 11.133], [3.878, 1.448, 12.958], [10.106, 7.453, 10.333], [0.556, 6.672, 5.79], [9.222, 0.24, 9.96], [3.3, 4.782, 12.765], [10.387, 0.167, 5.915], [2.803, 8.039, 6.294], [2.924, 4.26, 7.286], [6.423, 2.088, 11.614], [10.269, 0.291, 7.526], [5.038, 2.708, 21.347], [8.397, 0.97, 21.904], [6.043, 4.461, 22.841], [9.095, 0.267, 15.333], [1.768, 6.208, 23.818], [4.264, 2.574, 15.215], [3.328, 0.179, 16.342], [1.578, 6.36, 19.947], [5.01, 6.067, 19.162], [3.804, 0.844, 18.158], [9.965, 9.69, 19.149], [8.38, 7.89, 21.779], [9.454, 0.959, 23.596], [8.478, 8.146, 17.447], [7.549, 9.767, 20.216], [6.042, 0.961, 22.848], [8.24, 2.709, 23.942], [3.098, 7.959, 23.779], [6.931, 6.213, 22.223], [8.587, 1.175, 17.969], [9.659, 6.546, 19.323], [1.769, 9.705, 23.821], [3.994, 7.951, 21.884], [6.932, 2.71, 22.223], [1.9, 2.957, 19.77], [8.238, 6.203, 23.938], [5.033, 6.17, 21.341], [5.263, 8.622, 15.791], [1.011, 8.069, 20.663], [8.426, 4.444, 18.03], [9.455, 4.459, 23.583], [3.034, 1.122, 20.101], [7.072, 2.756, 17.975], [3.094, 0.957, 23.769], [0.017, 2.701, 22.88], [3.519, 7.349, 19.799], [6.932, 9.711, 22.226], [8.426, 4.442, 21.876], [2.577, 6.197, 21.985], [8.237, 9.705, 23.949], [0.016, 6.206, 22.882], [0.016, 9.705, 22.891], [6.041, 7.961, 22.85], [0.729, 4.454, 24.656], [4.002, 4.42, 21.97], [4.048, 0.965, 21.946], [9.37, 9.906, 17.099], [9.007, 4.685, 19.894], [4.222, 4.082, 16.622], [7.029, 2.823, 16.043], [9.454, 7.959, 23.592], [8.078, 7.877, 19.512], [3.096, 4.461, 23.768], [1.428, 6.587, 17.961], [2.582, 9.648, 18.595], [2.548, 9.758, 21.926], [0.419, 1.315, 20.288], [5.584, 4.211, 18.22], [4.835, 3.46, 13.516], [4.975, 9.705, 21.361], [0.728, 0.959, 24.665], [8.967, 0.851, 19.928], [2.214, 4.29, 16.192], [0.623, 9.305, 16.471], [0.536, 4.508, 20.304], [1.767, 2.706, 23.816], [0.727, 7.953, 24.663], [6.268, 7.478, 18.558], [1.391, 9.915, 20.119], [7.299, 5.991, 20.218], [5.705, 1.2, 17.994], [2.531, 2.807, 21.925], [7.448, 8.995, 12.198], [3.197, 2.715, 18.034], [6.458, 6.922, 16.1], [0.823, 2.186, 15.493], [3.198, 4.624, 19.984], [9.4, 9.52, 11.666], [7.822, 2.707, 20.082], [10.087, 6.318, 12.756], [9.977, 0.941, 12.572], [10.192, 4.322, 15.943], [4.842, 9.197, 12.556], [1.244, 4.647, 14.018], [9.974, 6.286, 17.025], [0.82, 6.753, 15.023], [2.818, 8.143, 16.774], [1.057, 0.087, 14.599], [5.041, 0.241, 14.912], [8.716, 2.42, 14.699], [10.347, 8.759, 13.511], [4.249, 6.129, 17.23]]}, "structure_after_r2SCAN": {"cell_angstrom": [10.5, 10.5, 30.0], "elements": "O O Si O Si Si Si O O O O Si O O O O O O O Si O Si O Si O Si Si O O Si O Si O O O O O Si O O Si O Si Si O O Si O O O O Si Si O O O Si O Si O O O O O O O O Si O Si Si O O O O O Hf O O Hf Hf Hf O O Hf O O O O O Hf O O Hf Hf Hf Hf O O O O O Hf O Hf O O O Hf O O O O O O O Hf Hf Hf Hf Hf O Hf Hf O O O O O O Hf O O Hf O O O Hf O O Hf O O O O O Pr O O Gd O O O O O Pr Gd O Pr Pr Pr Pr O O", "tags": "10101110010010010110101010010010010000111011101000000100111001110110001011212111111121122221121212111121122121122222111111212111111121111221111111111111111111111111", "positions_angstrom": [[3.472, 1.258, 10.16], [4.858, 1.587, 7.804], [5.032, 6.955, 9.654], [4.294, 5.002, 6.882], [0.037, 2.248, 11.821], [2.921, 1.143, 11.683], [0.787, 3.258, 16.463], [9.667, 4.363, 6.287], [8.791, 8.791, 8.43], [1.663, 2.159, 11.877], [9.619, 6.216, 7.95], [8.195, 3.984, 6.907], [4.233, 5.986, 10.671], [8.882, 0.385, 5.335], [7.023, 5.058, 6.551], [10.179, 2.674, 10.285], [2.601, 3.229, 6.071], [2.361, 10.078, 11.88], [7.679, 2.722, 10.848], [2.325, 1.642, 6.171], [0.575, 2.709, 17.937], [7.65, 1.052, 6.181], [2.743, 7.429, 12.19], [9.894, 7.629, 8.686], [6.595, 2.144, 13.249], [5.708, 5.776, 7.139], [1.197, 8.036, 6.41], [2.841, 9.057, 14.259], [0.794, 8.129, 8.008], [0.125, 5.529, 6.856], [5.735, 8.265, 10.323], [8.999, 10.402, 8.436], [2.305, 1.253, 7.775], [5.214, 4.923, 14.909], [0.942, 1.291, 5.429], [7.701, 0.554, 7.733], [5.988, 5.991, 8.727], [3.509, 1.893, 8.681], [5.216, 3.201, 11.488], [8.695, 6.964, 14.978], [2.959, 5.913, 11.641], [0.524, 9.231, 5.558], [6.026, 9.402, 11.495], [3.17, 8.894, 12.713], [1.423, 5.534, 11.09], [8.339, 3.732, 8.504], [10.024, 7.246, 14.11], [3.242, 3.494, 8.691], [4.696, 9.592, 7.247], [5.389, 7.23, 6.477], [7.774, 2.646, 6.128], [4.857, 0.524, 6.546], [4.173, 8.086, 7.155], [9.214, 5.018, 10.571], [3.883, 7.493, 8.649], [3.593, 0.827, 5.562], [8.812, 3.519, 10.028], [10.043, 3.449, 12.797], [10.336, 5.991, 11.168], [1.544, 5.079, 7.516], [6.196, 0.616, 5.648], [6.114, 0.513, 11.103], [3.885, 1.437, 12.932], [10.108, 7.426, 10.324], [0.556, 6.672, 5.79], [9.212, 0.246, 9.955], [3.275, 4.815, 12.803], [10.387, 0.167, 5.915], [2.803, 8.039, 6.294], [2.924, 4.26, 7.286], [6.374, 2.088, 11.588], [10.269, 0.291, 7.526], [4.839, 2.596, 21.257], [8.187, 0.858, 21.813], [5.84, 4.354, 22.73], [9.09, 0.255, 15.337], [1.565, 6.1, 23.707], [4.133, 2.622, 15.15], [3.012, 0.229, 16.233], [1.434, 6.255, 19.864], [4.873, 5.966, 19.105], [3.61, 0.766, 18.044], [9.8, 9.598, 19.083], [8.171, 7.774, 21.677], [9.25, 0.852, 23.484], [8.292, 8.062, 17.384], [7.371, 9.662, 20.128], [5.838, 0.854, 22.737], [8.036, 2.601, 23.831], [2.895, 7.852, 23.668], [6.728, 6.106, 22.112], [8.363, 1.036, 17.926], [9.459, 6.449, 19.273], [1.565, 9.598, 23.71], [3.802, 7.845, 21.791], [6.729, 2.603, 22.112], [1.736, 2.84, 19.652], [8.034, 6.096, 23.827], [4.84, 6.06, 21.263], [5.079, 8.647, 15.81], [0.868, 7.971, 20.559], [8.299, 4.28, 17.962], [9.252, 4.352, 23.472], [2.862, 1.018, 19.991], [6.935, 2.626, 17.847], [2.891, 0.85, 23.658], [-0.186, 2.594, 22.768], [3.364, 7.24, 19.731], [6.728, 9.604, 22.115], [8.226, 4.345, 21.777], [2.385, 6.085, 21.893], [8.034, 9.598, 23.838], [-0.187, 6.099, 22.771], [-0.188, 9.598, 22.78], [5.838, 7.854, 22.739], [0.525, 4.347, 24.544], [3.804, 4.311, 21.876], [3.85, 0.858, 21.853], [9.233, 9.794, 17.06], [8.807, 4.591, 19.811], [4.09, 4.049, 16.605], [6.956, 2.728, 15.945], [9.25, 7.852, 23.48], [7.901, 7.781, 19.44], [2.893, 4.354, 23.656], [1.298, 6.505, 17.906], [2.451, 9.544, 18.499], [2.358, 9.666, 21.827], [0.252, 1.208, 20.208], [5.468, 4.122, 18.154], [4.841, 3.489, 13.524], [4.778, 9.599, 21.274], [0.525, 0.852, 24.554], [8.8, 0.755, 19.868], [2.087, 4.25, 16.171], [0.467, 9.142, 16.459], [0.348, 4.368, 20.082], [1.564, 2.599, 23.705], [0.524, 7.846, 24.552], [6.103, 7.394, 18.488], [1.239, 9.81, 20.013], [7.086, 5.879, 20.113], [5.485, 1.095, 17.661], [2.338, 2.699, 21.822], [7.38, 9.017, 12.233], [3.124, 2.67, 17.994], [6.314, 6.925, 16.084], [0.801, 2.242, 15.181], [3.016, 4.529, 19.903], [9.356, 9.489, 11.671], [7.621, 2.588, 20.01], [10.047, 6.264, 12.736], [9.975, 0.918, 12.576], [10.047, 4.196, 15.874], [4.77, 9.216, 12.547], [1.187, 4.55, 13.951], [9.842, 6.185, 16.963], [0.768, 6.641, 14.991], [2.685, 8.058, 16.681], [0.971, 0.006, 14.646], [4.882, 0.276, 14.945], [8.69, 2.365, 14.593], [10.337, 8.697, 13.505], [4.119, 6.066, 17.179]]}, "notes_on_the_results": {"known_limit": "Where our DFT code holds a lanthanide's 4f shell in the core, it uses pslibrary's PAW files with an added f projector. That projector was set by agreement with VASP, so a repeat in VASP isn't wholly independent. "}, "run_times": ["melt and quench of 2 cells with the learned potential PET-MAD, 64 runs (164 atoms): 1,934 to 5,823 s each on 4 vCPUs (AMD EPYC, Intel Xeon).", "r²SCAN relaxation in VASP, 128 runs (164 atoms): 898 to 4,539 s each on 16 vCPUs (AMD EPYC, Intel Xeon).", "HSE06 single point in VASP, 4 runs (164 atoms): 1,324 to 2,390 s each on 16 vCPUs (AMD EPYC, Intel Xeon)."]}